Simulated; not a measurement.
{"formula": "MgCuAu6", "space_group": "P4/mmm", "property": "optical response and colour of a metal", "method": {"name": "r²SCAN", "program": "dft", "known_error": "In our tests on 21 metals, its reflectance near 633 nm missed the measured one by 4 percentage points in the median, but by 19 to 28 in copper, TiN and AuAl₂, and in an earlier test by 38 in VN."}, "notes": ["The spectrum is that of independent particles, without local fields or spin–orbit coupling. The free electrons' damping isn't calculated, but taken as 0.1 eV. The transitions between bands are smeared by 0.1 eV, and their lifetimes, which would smooth peaks and dips, are left out.", "A reflectance is a flat surface's at normal incidence, and the colour is that of its mirror reflection in daylight. They and ε are means over polarisations. The film is free-standing and has that mean ε, and the sunlight is AM1.5G. The sphere is far smaller than the wavelength, and a value for a range is a mean over photon energy. The dip is the lowest clear local minimum from 390 to 750 nm, and its place is only rough.", "r²SCAN puts the filled d bands of Au too high, so any transitions from them begin too low, in a true metal by some tenths of an eV.", "The lowest plasmon is taken as the first energy at which ε₁ rises through zero with an ε₂ under 2, or under 5 if that zero is sharp."], "structure": {"cell": {"a": 5.755, "c": 4.029}, "sites": [["Mg", "1a", 0, 0, 0], ["Cu", "1c", 0.5, 0.5, 0], ["Au", "2f", 0, 0.5, 0], ["Au", "4k", 0.2527, 0.2527, 0.5]], "relaxed_in": "r²SCAN", "starting_structure": "a calculated one from the Alexandria database"}, "values": {"unscreened_plasma_energy_of_free_electrons_eV": 7.48, "least_unscreened_plasma_energy_over_polarisations_eV": 7.2, "polarisation_of_plasmon_and_onset": "none, as they are those of the mean ε", "lowest_plasmon_eV": null, "interband_onset_eV": null, "reflectance_percent": {"450 nm": 48, "550 nm": 54, "633 nm": 84, "650 nm": 86}, "permittivity_at_633_nm": {"ε1": -11, "ε2": 3.9}, "dip_in_reflectance": {"wavelength_nm": 510, "reflectance_percent": 44}, "interband_ε2": {"0.5 eV": 96, "0.75 eV": 30, "1 eV": 13, "1.25 eV": 7.5, "1.5 eV": 5.1, "2 eV": 3.3, "3 eV": 10, "5 eV": 4.6}, "plasmonic_quality_−ε1/ε2_at_633_nm": 2.9, "colour_CIELAB": {"L*": 82, "a*": 18, "b*": 12, "C*": 22}, "sunlight_absorbed_by_an_opaque_piece_percent": 22, "daylight_through_a_10_nm_film_percent": 53, "width_of_hyperbolic_range_eV": 0.0, "absorption_of_a_small_sphere_in_water_um2_per_um3": {"400 to 700 nm": 27, "700 to 1350 nm": 1.4}, "mean_interband_ε2_from_800_to_2500_nm": 22}, "ground_state": {"method": "r²SCAN", "program": "dft", "energy_above_hull_meV_per_atom": 19, "magnetic_order": "none"}, "notes_on_the_results": {"notes": ["The free electrons' plasma energy is 7.48 eV (7.6 across c and 7.2 along c). The mean ε₁ first rises through zero at 6.32 eV, but with an ε₂ of 3.7 that is too damped to count as a plasmon. With such a loss a zero counts only if its width is under a fifth of its energy, and this one's width is more than that energy. The mean ε has no plasmon up to 23 eV.", "Up to 8 eV, the mean ε₂ of the transitions between bands has a local peak of 10 at 2.9 eV. It is already over 1 at 0.3 eV, the lowest energy that is looked at, so no onset is given.", "At 633 nm, depending on the polarisation, it reflects 85% across c and 82% along c, a contrast of 3 points.", "Between 0.5 and 5 eV, a small sphere of it in water absorbs with its most prominent peak at 2.24 eV, where its cross-section for each volume is 45 μm² per μm³ and ε is −4.3 + 5.1i for the polarisation that absorbs most. By 5 eV that cross-section has risen further, to 86. The sphere's plasmon needs ε₁ near −3.5 and a small ε₂."]}, "run_times": {"this_property": ["r²SCAN single point with independent-particle optics (8 atoms, 432 k-points, 116 bands, k·p interpolation between the k-points): 85 s on 4 vCPUs (AMD EPYC)."]}}